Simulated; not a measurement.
{"formula": "Ir5BeGa4", "space_group": "P4/mmm", "property": "orbital make-up of the electronic states", "method": {"name": "r²SCAN, with Löwdin's projections of the states", "program": "our DFT code", "known_error": "In our tests on 61 crystals, our DFT code and VASP agreed within 0.05 eV on a centre and 1 point on a share nine times in ten, but another choice of orbitals often changes a share by 10 to 60% of itself, and typically moves a centre by 0.1 eV, or by 0.3 for an early metal's d and 0.7 for a metal's p."}, "notes": ["Our DFT code projects the states on free atoms' orbitals, made orthogonal by Löwdin's method, and our own script averages over energy, so counts and shares are approximate.", "A shell's centre is the mean energy of the middle 80% of its filled states, over all its element's atoms, and its marks are the means around their 10% and 90% points. Its count includes its share of the bonds, so a formally empty shell has one too.", "Energies are from the Fermi level, and states are counted down to −12 eV, or −17 for Ga 4s and Ga 4p. A shell may have gaps between its marks, so its centre is a mean and needn't be a level. Weight in a distant band can pull a mark far out, and the centre too.", "Densities of states are of both spins, and are converged to about 5%, except beside narrow peaks and in dips. Those at the Fermi level are averaged over about 0.1 eV, so beside a steep edge they take in its tail.", "The rest of the states lies in shells that aren't named, such as most elements' outer s, or in no orbital, as between the atoms. Most metals' empty p shells aren't projected on, so their neighbours' counts and shares take in part of that weight.", "These states are calculated without spin–orbit coupling, which would split Ir 5d."], "structure": {"cell": {"a": 2.979, "c": 14.926}, "sites": [["Ir", "1a", 0, 0, 0], ["Ir", "2g", 0, 0, 0.2047], ["Ir", "2g", 0, 0, 0.4087], ["Be", "1d", 0.5, 0.5, 0.5], ["Ga", "2h", 0.5, 0.5, 0.1034], ["Ga", "2h", 0.5, 0.5, 0.311]], "relaxed_in": "r²SCAN", "starting_structure": "a calculated one from the Alexandria database"}, "values": {"filled_shells": {"Ir 5d": {"electrons_per_atom": 8.1, "centre_eV": -3.54, "lower_mark_eV": -6.4, "upper_mark_eV": -1.5}, "Ga 4s": {"electrons_per_atom": 1.0, "centre_eV": -8.76, "lower_mark_eV": -11.4, "upper_mark_eV": -5.0}, "Ga 4p": {"electrons_per_atom": 2.1, "centre_eV": -5.58, "lower_mark_eV": -9.8, "upper_mark_eV": -2.1}}, "states_at_the_fermi_level_per_eV_per_atom": 0.15, "mean_states_per_eV_per_atom_in_ranges_from_the_fermi_level": {"−1.5 to 0 eV": 0.33, "−0.3 to 0 eV": 0.15, "0 to 0.3 eV": 0.19, "0 to 1.5 eV": 0.41}, "shares_at_the_fermi_level_percent": {"Ir 5d": 65, "Ga 4p": 13, "Ga 4s": 8, "the rest": 14}, "states_at_the_fermi_level_per_eV_per_atom_of_its_element": {"Ir 5d": 0.19, "Ga 4s": 0.029, "Ga 4p": 0.05}}, "ground_state": {"method": "r²SCAN", "program": "our DFT code", "energy_above_hull_meV_per_atom": 2, "magnetic_order": "none"}, "notes_on_the_results": {"notes": ["Within 1.5 eV of the Fermi level the density of states, per eV and atom and averaged over about 0.1 eV, is highest (0.69) at the lower end of that range. Within 1.5 eV of the Fermi level it is lowest (0.15) at +0.05 eV."]}, "run_times": {"this_property": ["Our DFT code, r²SCAN single point with density of states (10 atoms, 432 k-points, 2,420-point k-mesh for the density of states): 22 s on 16 vCPUs (Intel Xeon)."]}}